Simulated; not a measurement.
{"layers_of": "Cl", "formula": "Cl", "series": "Only the coverage changes.", "face": "Al₃Ti(110)", "about": "Part of a network of reactions for the thermal atomic layer deposition of Al3Ti on itself. The slab was cut from the crystal at rev-vdW-DF2's lattice (a = 3.833, c = 8.610 Å), and is 8.1 Å thick, with its lowest 57% of atoms held and Al outermost. In rev-vdW-DF2 it had the lowest surface energy of 23 endings of 9 low-index faces that aren't polar, each in its smallest cell, at chemical potentials midway between those of the film's equilibria with its two neighbouring solids. In rev-vdW-DF2's tests of this slab with Cl, CO and an adatom, a finer k-mesh than the energies' moved an energy of adsorption by up to 0.03 eV (1.9%), a wider cell (where the site was the same) by 0.007 eV (0.5%), and more held layers by 0.07 eV (4.5%), where the percentages are of those energies' mean size.", "method": "Plane-wave PAW DFT in our DFT code. rev-vdW-DF2 made the structures and vibrations, from starts that learned potentials proposed, and r²SCAN+rVV10, optB88-vdW and RPBE are single points on those structures. optB88-vdW is close kin to rev-vdW-DF2, so their agreement shows little. RPBE has no dispersion, so it binds large fragments too weakly, to the slab and to each other. A star marks what is adsorbed. Energies are electronic, with no zero-point energy unless they say so. PET-MAD ran with D3 dispersion. The slab is Al66Ti18, with its lowest 48 atoms held, in a cell of 1.40 nm² by 25 Å, with a dipole correction. Its k-mesh is 2×2 shifted for structures and 3×3 shifted for energies, which are extrapolated from a Gaussian smearing of 0.2 eV. Each energy had a search for lower electronic states. rev-vdW-DF2's also tested for a magnet, and the other methods have spin only where it found one. Each layer is the lowest that was found with every copy whole and touching the slab, and with no atom of the slab over about 1.8 Å from its site. It has to repeat with the cell, so an order that doesn't fit is missed. Copies may not come within bonding distance, of about 1.25 single bonds, except by metal, Si or B atoms, or as bare P. Nothing here tests a layer against breaking up, or against a compound of the film.", "known_errors": ["Against 9 binding energies of H, O and small molecules on Ru, Rh and Ir, derived from measurements, the mean absolute error was 0.33 eV (29% of the mean size) in rev-vdW-DF2, 0.49 (43%) in r²SCAN+rVV10, 0.33 (29%) in optB88-vdW and 0.29 (25%) in RPBE. In rev-vdW-DF2, all of them were too strong. RPBE's error is mostly that of NH₃ and two alkanes, which it binds too weakly or not at all. In rev-vdW-DF2, 7 differences between them of over 0.2 eV (0.61 on average) were 25% off, and 100% had the right sign. So rev-vdW-DF2 missed our pass mark (0.2 eV and 25%, with differences under 50% off and 85% right in sign). Trends between faces are barely tested. No measured case had a halogen, a precursor or a large ligand, or was on Mo or a compound.", "Against the 7 densest layers seen in vacuum on Ru and Rh, the mean absolute error was 0.10 of a layer (17% of the mean size) in rev-vdW-DF2, 0.14 (23%) in r²SCAN+rVV10, 0.10 (17%) in optB88-vdW and 0.08 (14%) in RPBE. Ours end where one more molecule binds by under 30 kT, partly at assumed temperatures, and Cl's and Br's were 56% and 31% too dense in rev-vdW-DF2, though slow sticking may limit the measured ones. Against 2 measured falls of binding with coverage on Ru, the mean absolute error was 0.18 eV (41% of the mean size) in rev-vdW-DF2, 0.15 (34%) in r²SCAN+rVV10, 0.18 (40%) in optB88-vdW and 0.07 (16%) in RPBE. So rev-vdW-DF2 met our pass mark (20% in the layers, and 0.2 eV and 50% in the falls). No measured case was of a large ligand, or on Mo or a compound.", "For 42 random fragments and faces, a search twice as long from another seed differed by 0.010 eV a copy on average over 216 counts (4% of their mean change with coverage), and 0.24 at worst, where no atom of the slab had moved by over 0.8 Å. Where one had, it was 0.037 eV a copy on average over 69 counts (11% of their mean change with coverage), and 0.23 at worst.", "In 54 random cases with no spin in the narrower cells, VASP's r²SCAN+rVV10 gave the changes in a copy's mean energy with coverage within 0.011 eV of this program's on average (2.4% of their mean size), and 0.05 eV at worst."], "search": "At each count the learned potential PET-MAD began 64 to 96 relaxations, of ordered and random arrangements and of changes to the lowest. Another learned potential also ranked the lowest, with short anneals. DFT relaxed up to 4 of each count, and a lower one may exist.", "reaction": "½ Cl2(g) → Cl*", "how_to_read": "A further copy's energy is the mean for those added since the row before. Structures have z from the clean slab's highest atom. Only the last listed copy vibrates, with everything else still, and it needn't be a typical one.", "clean_face_in_rev-vdW-DF2": {"sides_Å": [[10.84, 0.0], [-2.71, 12.91]], "repeats_of_its_smallest_cell": 6, "work_function_eV": 4.3, "highest_atoms_Å": "Ti 2.71 0.00 -1.28; Ti 8.13 0.00 -1.28; Ti 5.42 4.30 -1.28; Ti 0.00 4.30 -1.28; Ti 2.71 8.61 -1.28; Ti 8.13 8.61 -1.28; Al 5.42 0.00 -1.10; Al 0.00 0.00 -1.10; Al 8.13 4.30 -1.10; Al 2.71 4.30 -1.10; Al 5.42 8.61 -1.10; Al 0.00 8.61 -1.10; Al 4.06 2.15 0.00; Al 9.49 2.15 0.00; Al 6.78 6.46 0.00; Al 1.36 6.46 0.00; Al 4.07 10.76 0.00; Al -1.36 10.76 0.00; Al 6.78 2.15 0.00; Al 1.35 2.15 0.00; Al -1.36 6.46 0.00; Al 4.07 6.46 0.00; Al 6.78 10.76 0.00; Al 1.36 10.76 0.00"}, "layers": [{"copies": 1, "per_nm²": 0.7, "each_further_copy_eV": {"rev-vdW-DF2": -2.28, "r²SCAN+rVV10": -2.43, "optB88-vdW": -2.33, "RPBE": -2.04, "range": "0.39 eV, 17% of their mean size (0.15 eV without RPBE)", "signs": "agree"}, "in_rev-vdW-DF2": {"copies_by_their_bonds": {"Cl to 2 Al": 1}, "bonds_to_the_slab_Å": {"Cl–Al": "2.39"}, "mean_bader_charge_e": -0.88, "work_function_eV": 4.43, "largest_move_of_a_slab_atom_Å": 0.07, "the_last_copy's_wavenumbers_cm-1": "61 106 223", "structure_Å": "Cl 0.00 10.74 1.98"}}, {"copies": 4, "per_nm²": 2.9, "each_further_copy_eV": {"rev-vdW-DF2": -2.29, "r²SCAN+rVV10": -2.45, "optB88-vdW": -2.34, "RPBE": -2.03, "range": "0.42 eV, 18% of their mean size (0.16 eV without RPBE)", "signs": "agree"}, "mean_of_all_copies_eV": {"rev-vdW-DF2": -2.29, "r²SCAN+rVV10": -2.45, "optB88-vdW": -2.34, "RPBE": -2.03}, "in_rev-vdW-DF2": {"copies_by_their_bonds": {"Cl to 2 Al": 4}, "bonds_to_the_slab_Å": {"Cl–Al": "2.38 to 2.39"}, "to_the_nearest_other_copy_Å": "4.23 to 5.42", "mean_bader_charge_e": -0.87, "work_function_eV": 4.71, "largest_move_of_a_slab_atom_Å": 0.1, "the_last_copy's_wavenumbers_cm-1": "61 112 229", "structure_Å": "Cl 5.42 10.85 1.94; Cl 2.71 2.13 1.98; Cl 8.13 6.41 1.96; Cl 8.13 2.18 1.97"}}, {"copies": 6, "per_nm²": 4.3, "each_further_copy_eV": {"rev-vdW-DF2": -2.27, "r²SCAN+rVV10": -2.44, "optB88-vdW": -2.33, "RPBE": -2.01, "range": "0.43 eV, 19% of their mean size (0.17 eV without RPBE)", "signs": "agree"}, "mean_of_all_copies_eV": {"rev-vdW-DF2": -2.28, "r²SCAN+rVV10": -2.44, "optB88-vdW": -2.34, "RPBE": -2.03}, "in_rev-vdW-DF2": {"copies_by_their_bonds": {"Cl to 2 Al": 6}, "bonds_to_the_slab_Å": {"Cl–Al": "2.38 to 2.39"}, "to_the_nearest_other_copy_Å": "4.24 to 4.31", "mean_bader_charge_e": -0.86, "work_function_eV": 4.88, "largest_move_of_a_slab_atom_Å": 0.11, "the_last_copy's_wavenumbers_cm-1": "55 109 228", "structure_Å": "Cl 8.13 6.43 1.97; Cl 8.13 2.12 1.95; Cl 5.42 10.80 1.98; Cl 2.71 2.12 1.95; Cl 2.71 6.43 1.97; Cl 0.00 10.80 1.98"}}, {"copies": 8, "per_nm²": 5.7, "each_further_copy_eV": {"rev-vdW-DF2": -1.98, "r²SCAN+rVV10": -2.14, "optB88-vdW": -2.06, "RPBE": -1.59, "range": "0.55 eV, 28% of their mean size (0.16 eV without RPBE)", "signs": "agree"}, "mean_of_all_copies_eV": {"rev-vdW-DF2": -2.21, "r²SCAN+rVV10": -2.37, "optB88-vdW": -2.27, "RPBE": -1.92}, "in_rev-vdW-DF2": {"copies_by_their_bonds": {"Cl to 2 Al": 5, "Cl to 1 Al": 2, "Cl to 2 Al and 1 Ti": 1}, "bonds_to_the_slab_Å": {"Cl–Al": "2.18 to 2.48", "Cl–Ti": "2.95"}, "to_the_nearest_other_copy_Å": "3.30 to 4.54", "mean_bader_charge_e": -0.83, "work_function_eV": 5.35, "largest_move_of_a_slab_atom_Å": 0.21, "the_last_copy_is_bonded": "Cl to 2 Al", "the_last_copy's_wavenumbers_cm-1": "48 151 256", "structure_Å": "Cl 5.08 1.97 1.98; Cl 8.12 6.41 1.96; Cl 1.33 2.19 2.35; Cl 3.99 10.88 2.38; Cl 7.95 10.57 1.92; Cl 0.18 11.87 1.47; Cl 2.71 6.56 1.93; Cl 8.37 2.15 1.92"}}, {"copies": 10, "per_nm²": 7.1, "mean_of_all_copies_eV": {"rev-vdW-DF2": -2.22, "r²SCAN+rVV10": -2.36, "optB88-vdW": -2.28, "RPBE": -1.88}, "in_rev-vdW-DF2": {"copies_by_their_bonds": {"Cl to 2 Al": 6, "Cl to 1 Al": 2, "Cl to 2 Al and 1 Ti": 2}, "bonds_to_the_slab_Å": {"Cl–Al": "2.21 to 2.55", "Cl–Ti": "2.49 to 2.79"}, "to_the_nearest_other_copy_Å": "3.09 to 3.54", "mean_bader_charge_e": -0.83, "work_function_eV": 5.18, "largest_move_of_a_slab_atom_Å": 1.44, "the_last_copy_is_bonded": "Cl to 2 Al", "the_last_copy's_wavenumbers_cm-1": "53 122 239", "structure_Å": "Cl 7.26 2.59 2.27; Cl 3.46 2.55 2.23; Cl -0.40 10.74 2.22; Cl 5.81 10.73 2.22; Cl 2.70 12.51 2.45; Cl -0.03 2.06 1.91; Cl 2.71 9.93 0.76; Cl 8.13 7.73 1.41; Cl 5.26 5.98 1.85; Cl 0.22 6.17 1.96"}}, {"copies": 12, "per_nm²": 8.6, "mean_of_all_copies_eV": {"rev-vdW-DF2": -2.24, "r²SCAN+rVV10": -2.38, "optB88-vdW": -2.31, "RPBE": -1.86}, "in_rev-vdW-DF2": {"copies_by_their_bonds": {"Cl to 2 Al": 8, "Cl to 2 Al and 1 Ti": 3, "Cl to 1 Al": 1}, "bonds_to_the_slab_Å": {"Cl–Al": "2.17 to 2.69", "Cl–Ti": "2.41 to 2.66"}, "to_the_nearest_other_copy_Å": "3.13 to 3.68", "mean_bader_charge_e": -0.83, "work_function_eV": 5.17, "largest_move_of_a_slab_atom_Å": 1.6, "the_last_copy_is_bonded": "Cl to 1 Al", "the_last_copy's_wavenumbers_cm-1": "51 70 292", "structure_Å": "Cl 0.00 3.06 0.76; Cl 2.96 6.33 1.96; Cl 8.18 9.64 1.17; Cl 0.03 10.78 2.35; Cl 2.72 9.90 0.72; Cl 7.87 2.43 2.17; Cl 2.96 2.42 2.18; Cl -0.01 0.38 2.39; Cl 5.45 10.71 2.30; Cl 2.74 12.76 2.45; Cl -0.34 6.69 1.97; Cl -4.06 6.46 2.38"}}, {"copies": 14, "per_nm²": 10.0, "mean_of_all_copies_eV": {"rev-vdW-DF2": -2.17, "r²SCAN+rVV10": -2.31, "optB88-vdW": -2.23, "RPBE": -1.75}, "in_rev-vdW-DF2": {"copies_by_their_bonds": {"Cl to 2 Al": 10, "Cl to 2 Al and 1 Ti": 4}, "bonds_to_the_slab_Å": {"Cl–Al": "2.25 to 2.62", "Cl–Ti": "2.46 to 2.67"}, "to_the_nearest_other_copy_Å": "3.18 to 3.31", "mean_bader_charge_e": -0.83, "work_function_eV": 5.12, "largest_move_of_a_slab_atom_Å": 1.52, "the_last_copy_is_bonded": "Cl to 2 Al and 1 Ti", "the_last_copy's_wavenumbers_cm-1": "141 211 217", "structure_Å": "Cl 2.72 9.93 0.75; Cl 2.71 12.79 2.42; Cl -0.01 0.12 2.42; Cl -0.03 7.32 1.89; Cl 2.70 2.10 2.38; Cl 5.43 10.82 2.37; Cl 2.74 5.59 1.89; Cl 8.10 5.54 1.93; Cl 0.00 2.98 0.75; Cl 5.41 3.27 1.19; Cl 5.45 7.38 1.93; Cl 8.12 2.10 2.36; Cl 0.01 10.80 2.37; Cl 8.14 9.64 1.19"}}, {"copies": 16, "per_nm²": 11.4, "mean_of_all_copies_eV": {"rev-vdW-DF2": -2.04, "r²SCAN+rVV10": -2.16, "optB88-vdW": -2.12, "RPBE": -1.59}, "in_rev-vdW-DF2": {"copies_by_their_bonds": {"Cl to 2 Al": 8, "Cl to 1 Al": 3, "Cl to 2 Al and 1 Ti": 3, "Cl to 3 Al and 1 Ti": 2}, "bonds_to_the_slab_Å": {"Cl–Al": "2.12 to 2.76", "Cl–Ti": "2.55 to 2.72"}, "to_the_nearest_other_copy_Å": "3.05 to 3.29", "mean_bader_charge_e": -0.84, "work_function_eV": 5.42, "largest_move_of_a_slab_atom_Å": 1.66, "the_last_copy_is_bonded": "Cl to 1 Al", "the_last_copy's_wavenumbers_cm-1": "97 136 309", "structure_Å": "Cl 2.39 11.86 2.03; Cl 8.52 12.57 2.34; Cl 2.96 4.74 2.20; Cl 5.47 11.70 2.77; Cl 8.15 1.62 0.84; Cl 5.55 6.82 1.95; Cl 0.13 5.80 0.87; Cl 0.08 2.84 2.74; Cl 4.26 9.44 0.72; Cl 8.11 4.46 2.36; Cl 7.70 9.93 0.75; Cl -0.14 10.16 1.98; Cl 1.97 7.90 3.04; Cl 5.45 2.55 2.60; Cl 2.89 1.35 1.04; Cl 8.99 7.59 2.93"}}, {"copies": 18, "per_nm²": 12.9, "mean_of_all_copies_eV": {"rev-vdW-DF2": -1.93, "r²SCAN+rVV10": -2.06, "optB88-vdW": -2.0, "RPBE": -1.46}, "in_rev-vdW-DF2": {"copies_by_their_bonds": {"Cl to 2 Al": 6, "Cl to 3 Al and 1 Ti": 6, "Cl to 1 Al": 6}, "bonds_to_the_slab_Å": {"Cl–Al": "2.14 to 2.75", "Cl–Ti": "2.55"}, "to_the_nearest_other_copy_Å": "3.06 to 3.13", "mean_bader_charge_e": -0.83, "work_function_eV": 5.91, "largest_move_of_a_slab_atom_Å": 1.62, "the_last_copy_is_bonded": "Cl to 1 Al", "the_last_copy's_wavenumbers_cm-1": "128 150 315", "structure_Å": "Cl 3.22 6.75 2.09; Cl 0.51 2.45 2.09; Cl 5.93 2.45 2.09; Cl 3.13 1.20 0.90; Cl 5.84 5.51 0.90; Cl 0.42 5.51 0.90; Cl 5.94 8.12 2.96; Cl -2.20 12.43 2.96; Cl 3.22 12.43 2.96; Cl 0.51 8.12 2.96; Cl 8.65 3.82 2.96; Cl 0.51 11.06 2.09; Cl 8.64 6.75 2.09; Cl 8.55 1.20 0.90; Cl 3.13 9.81 0.90; Cl 5.93 11.06 2.09; Cl 8.55 9.81 0.90; Cl 3.22 3.82 2.96"}}], "denser_layers": "With 19 copies PET-MAD's relaxations left no such layer: one of the slab's atoms left its site (27 starts); a copy rose out of contact with the slab (5 starts). DFT didn't try that count. So the last row is where the search ended, and a real layer may saturate before or after it.", "unevenness": "In rev-vdW-DF2 these counts lie above patches of a thinner and a denser layer: 8 (0.45 eV a cell), 10 (0.31 eV a cell). Either the copies gather into islands, or the denser layer rebuilds the face, or the cell or the search missed a lower arrangement.", "lower_structures": ["In rev-vdW-DF2, with 10 in the cell, a start in which one of the slab's atoms left its site ended 0.16 eV a cell lower, so that layer is at best metastable.", "In rev-vdW-DF2, with 12 in the cell, a start in which one of the slab's atoms left its site ended 0.43 eV a cell lower, so that layer is at best metastable."], "whether_the_methods_agree_on_further_copies": {"margin_eV": 0.05, "on_each_member's_sign": {"agree": 4, "disagree": 0}, "on_each_pair's_order": {"agree": 3, "disagree": 0, "too_close_to_tell": 3}}, "doubts": ["Some of these results are doubtful; see the notes after them."], "notes_on_the_results": {"doubts": ["The layer of 17 has no energy. In DFT one of the slab's atoms left its site.", "With 10, 12, 14, 16, 18 in the cell, atoms of the slab move by up to 1.7 Å, which the listed structures don't show. So those energies include a lifting of atoms or a rebuilding of the face, which wasn't searched for itself. They can lie several eV a cell above the lowest, so no further copy's energy is listed between such a row and the next."]}, "run_times": ["a search for a fragment's layers with the learned potential PET-MAD (108 atoms): 3,457 s on 16 vCPUs (AMD EPYC).", "anneals by molecular dynamics, and relaxations with a learned potential, and not DFT, 10 runs (85 to 102 atoms): 93 to 141 s each on one shared H100.", "relaxations with a learned potential, and not DFT, 10 runs (85 to 102 atoms): 1 to 4 s each on one shared H100.", "rev-vdW-DF2 relaxation of a slab in our DFT code, 39 runs (84 to 102 atoms): 22 to 583 s each on 16 vCPUs (AMD EPYC, Intel Xeon).", "rev-vdW-DF2 single point on a slab in our DFT code, with a search for lower electronic states, 11 runs (84 to 102 atoms): 16 to 312 s each on 16 vCPUs (AMD EPYC).", "r²SCAN+rVV10 single point on a slab in our DFT code, with a search for lower electronic states, 10 runs (84 to 102 atoms): 87 to 183 s each on 16 vCPUs (AMD EPYC).", "optB88-vdW single point on a slab in our DFT code, with a search for lower electronic states, 10 runs (84 to 102 atoms): 23 to 61 s each on 16 vCPUs (AMD EPYC, Intel Xeon).", "RPBE single point on a slab in our DFT code, with a search for lower electronic states, 10 runs (84 to 102 atoms): 19 to 138 s each on 16 vCPUs (AMD EPYC, Intel Xeon).", "rev-vdW-DF2 force constants of an adsorbate by finite differences in our DFT code, 9 runs (85 to 102 atoms): 75 to 138 s each on 16 vCPUs (AMD EPYC, Intel Xeon)."]}